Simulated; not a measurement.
{"formula": "Ti3Pt4Sb4", "space_group": "I-42m", "property": "Seebeck coefficient against doping and temperature", "of": {"carriers": "holes"}, "method": {"name": "Boltzmann equation at a constant relaxation time, on r²SCAN's bands with spin–orbit coupling", "program": "The DFT code and BoltzTraP2 26.3.1", "known_error": "In our tests on 18 doped crystals with gaps under 1 eV in r²SCAN, it missed 76 measured coefficients by 24 μV/K in the median, and nine in ten by under 100."}, "notes": ["BoltzTraP2 interpolated the bands from 125 k-points that symmetry leaves distinct, and misses further points near the edges by about 1 meV.", "In an intermetallic compound of a transition metal, HSE06 can make the gap far too wide.", "Each mass is that of one parabolic band with as many holes and the same conductivity or Seebeck coefficient. Those are of the holes alone, and count the undoped crystal's own among them.", "The values without an axis are for grains of all orientations side by side.", "While one sign of carrier conducts, the coefficient depends on how the relaxation time changes with energy, and not on its length. The second set of values has scattering in proportion to the density of states, which in doped crystals missed measurements by more, nearly always falling short, and sometimes had the wrong sign.", "Doping only moves the Fermi level in the static crystal's bands, which is crude at 10²¹ per cm³. Phonon drag and polarons are left out, and whether the crystal can be so doped or so heated isn't calculated."], "caution": "Some of these results are doubtful; see the notes after them.", "structure": {"cell": {"a": 6.207, "c": 12.18}, "sites": [["Ti", "2a", 0, 0, 0], ["Ti", "4d", 0, 0.5, 0.25], ["Pt", "8i", 0.2319, 0.2319, 0.1309], ["Sb", "4c", 0, 0.5, 0], ["Sb", "4e", 0, 0, 0.2684]], "relaxed_in": "r²SCAN", "starting_structure": "a calculated one from the Open Quantum Materials Database"}, "values": {"net_doping_per_cm3": [1e+18, 1e+19, 1e+20, 1e+21], "seebeck_coefficient_microvolt_per_K": {"300 K": [630, 434, 247, 93], "600 K": [728, 534, 338, 154], "900 K": [222, 536, 382, 190]}, "seebeck_coefficient_with_scattering_by_density_of_states_microvolt_per_K": {"300 K": [501, 308, 148, 38], "600 K": [627, 443, 252, 91], "900 K": [-116, 404, 316, 138]}, "seebeck_coefficient_by_axis_microvolt_per_K": {"a": {"300 K": [634, 437, 248, 86], "600 K": [722, 527, 331, 146], "900 K": [247, 533, 375, 183]}, "c": {"300 K": [616, 421, 245, 115], "600 K": [746, 554, 359, 179], "900 K": [161, 546, 403, 210]}}, "conductivity_over_relaxation_time_1e18_per_ohm_m_s": {"300 K": [0.023, 0.23, 2.2, 19], "600 K": [0.018, 0.18, 1.8, 16], "900 K": [0.055, 0.16, 1.4, 13]}, "conductivity_over_relaxation_time_by_axis_1e18_per_ohm_m_s": {"a": {"300 K": [0.026, 0.26, 2.6, 22], "600 K": [0.021, 0.21, 2.1, 18], "900 K": [0.059, 0.17, 1.6, 14]}, "c": {"300 K": [0.016, 0.15, 1.4, 13], "600 K": [0.013, 0.13, 1.3, 12], "900 K": [0.048, 0.12, 1.1, 11]}}, "undoped_seebeck_coefficient_microvolt_per_K": {"600 K": 46, "900 K": 74}, "undoped_seebeck_coefficient_with_scattering_by_density_of_states_microvolt_per_K": {"600 K": -433, "900 K": -228}, "undoped_seebeck_coefficient_by_axis_microvolt_per_K": {"a": {"600 K": 130, "900 K": 102}, "c": {"600 K": -143, "900 K": 7}}, "undoped_conductivity_over_relaxation_time_1e18_per_ohm_m_s": {"600 K": 0.0017, "900 K": 0.053}, "undoped_conductivity_over_relaxation_time_by_axis_1e18_per_ohm_m_s": {"a": {"600 K": 0.0018, "900 K": 0.055}, "c": {"600 K": 0.0016, "900 K": 0.047}}, "undoped_carriers_of_each_sign_per_cm3": {"600 K": 4.6e+16, "900 K": 1.9e+18}, "fermi_level_below_the_valence_band_top_eV": {"300 K": [-0.11, -0.05, 0.02, 0.12], "600 K": [-0.3, -0.18, -0.05, 0.09], "900 K": [-0.44, -0.33, -0.15, 0.04]}, "conductivity_mass_in_electron_masses": {"300 K": [1.2, 1.2, 1.3, 1.5], "600 K": [1.5, 1.5, 1.6, 1.8], "900 K": [1.9, 1.9, 2.0, 2.2]}, "seebeck_mass_in_electron_masses": {"300 K": [2.9, 2.9, 3.1, 3.3], "600 K": [3.2, 3.2, 3.2, 3.2], "900 K": [3.0, 3.0, 3.0, 2.9]}, "highest_power_factor_over_relaxation_time_1e10_W_per_m_K2_s": {"300 K": 19, "600 K": 38, "900 K": 47}, "doping_at_that_power_factor_per_cm3": {"300 K": 4e+20, "600 K": 8e+20, "900 K": 1e+21}, "seebeck_coefficient_at_that_power_factor_microvolt_per_K": {"300 K": 142, "600 K": 168, "900 K": 190}, "gap_of_these_bands_eV": 0.86}, "ground_state": {"method": "r²SCAN", "program": "dft", "energy_above_hull_meV_per_atom": 0, "magnetic_order": "none"}, "notes_on_the_results": {"notes": ["The undoped crystal's own electrons and holes change the coefficient by 10 μV/K or more up to 10¹⁹ per cm³ at 900 K, and the second set's often at heavier doping and lower temperature too. Those values hang on the gap, and on giving electrons and holes the same relaxation time. HSE06 gives these bands a gap of 1.37 eV.", "The bands have a gap of 0.86 eV, against a gap of 0.90 eV without spin–orbit coupling.", "Within 0.3 eV of their top, the valence bands have maxima at Γ (one valley), at the zone-boundary point k = (0.5, 0.5, 0) (2 valleys, 0.03 eV lower), at Γ (one valley, 0.06 eV lower) and at the zone-boundary point k = (0.5, 0.5, 0) (2 valleys, 0.16 eV lower). Here k is in the reciprocal axes of the conventional cell. Valleys with a barrier of under 15 meV between them count as one.", "The undoped values hang on the gap, and the coefficient above all on the assumption that electrons and holes have the same relaxation time. At 600 and 900 K the two sets disagree even in its sign, so the bands alone don't settle it. At 600 K they hold only for a perfect crystal, since a real one's defects can outnumber so few carriers. At 300 K the gap is too wide for the sums to give them.", "The highest power factor is sought among the dopings of 10¹⁷ to 10²¹ per cm³ that give the coefficient the carriers' own sign, and leave the Fermi level within 0.5 eV of the gap. At 900 K it is still rising at one of those limits.", "The remaining notes are on the crystal's structure and ground state.", "Without spin–orbit coupling, a narrow gap in r²SCAN of a compound of Sb, Te, Hg or Tl can be too wide as well as too narrow."]}, "run_times": {"this_property": ["r²SCAN+SOC single point with band energies, 3 runs (11 atoms, 75 k-points): from 20 s (bands at 27 k-points) to 59 s (bands at 117 k-points) on 16 vCPUs, summing to 1.7 min.", "BoltzTraP2, band interpolation and Boltzmann transport (11 atoms, 34 bands, 125 irreducible k-points): 10 s on 4 vCPUs (Intel Xeon).", "BoltzTraP2, band interpolation and search for valleys (11 atoms, 34 bands, 125 irreducible k-points): 3 s on 4 vCPUs (Intel Xeon).", "Together these used 28 vCPU-minutes."]}}